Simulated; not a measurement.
{"series": "Core levels of the products of the adsorption of the chlorosilanes on hydroxylated monoclinic ZrO₂(-111), with 4.5 bridging OH per nm²", "what_changes": "the number of Cl", "about": "These values are gathered from the members' own records, and the series may have further members that aren't given here. A pair of members is compared in the methods that have both. The methods disagree on it if two put it in opposite orders, each by more than any stated margin, and it's otherwise too close to tell if one is within that margin. Signs are counted likewise. A percentage is null where the mean size is within the margin. Agreement between methods doesn't show that they're right.", "quantities": [{"quantity": "Si 2p3/2 binding energy from the clean face's vacuum level, in eV", "methods_and_checks": ["Plane-wave PAW DFT in VASP 6.6.1, as the difference of total energies with and without a core hole, corrected on a surface for the hole's periodic images. Each functional takes the same structure, which r²SCAN+rVV10 in our DFT code relaxed, mostly from a learned potential's proposal. Each element's binding energies are tied to one measured line, so the functionals' agreement on their size shows little, and it's their changes between members that test them. The runs have a frozen core, and on our test molecules r²SCAN's 2p shifts of Al, Si, P and S were on average 6 to 7% larger than all-electron PySCF's, by up to 0.6 eV, and some metals' were off by as large a share or more. A small shift whose initial- and final-state parts nearly cancel can be off by a larger one. A member with unlike atoms of an element gives the sort that its note names. Unless the quantity names an element, that atom can be of another element from one member to the next, as the one that binds comes first. Outside metals each face has its own zero, its vacuum level, so a change of binding energy between faces includes that of their potentials, and spectra wouldn't show it as it stands. Members can differ in their site and coverage, and their own records have the known errors."], "members": [{"member": "SiH2Cl2", "note": "2p3/2 of Si in SiH2, bonded to 2 H, and to 2 O of the surface; its sort is unchecked against measurements", "r²SCAN": 106.33, "HSE06": 106.42, "PBEsol": 106.2}, {"member": "SiHCl3", "note": "2p3/2 of Si in Cl2HSi, bonded to H and 2 Cl, and to 2 O of the surface; its sort is unchecked against measurements", "r²SCAN": 107.05, "HSE06": 107.17, "PBEsol": 106.85}], "agreement": {"margin": 0.1, "all methods": {"on_each_member's_sign": {"agree": 2, "disagree": 0}, "on_each_pair's_order": {"agree": 1, "disagree": 0}}, "HSE06 against r²SCAN": {"on_each_member's_sign": {"agree": 2, "disagree": 0}, "on_each_pair's_order": {"agree": 1, "disagree": 0}, "mean_difference": 0.105, "mean_absolute_difference_as_percent_of_the_mean_size": 0.1, "mean_absolute_difference_in_changes_between_members_as_percent_of_their_mean_size": 4.2}, "PBEsol against r²SCAN": {"on_each_member's_sign": {"agree": 2, "disagree": 0}, "on_each_pair's_order": {"agree": 1, "disagree": 0}, "mean_difference": -0.165, "mean_absolute_difference_as_percent_of_the_mean_size": 0.2, "mean_absolute_difference_in_changes_between_members_as_percent_of_their_mean_size": 9.7}}}, {"quantity": "shift of the named atom's line from the free molecule's, in eV", "methods_and_checks": ["Plane-wave PAW DFT in VASP 6.6.1, as the difference of total energies with and without a core hole, corrected on a surface for the hole's periodic images. Each functional takes the same structure, which r²SCAN+rVV10 in our DFT code relaxed, mostly from a learned potential's proposal. Each element's binding energies are tied to one measured line, so the functionals' agreement on their size shows little, and it's their changes between members that test them. The runs have a frozen core, and on our test molecules r²SCAN's 2p shifts of Al, Si, P and S were on average 6 to 7% larger than all-electron PySCF's, by up to 0.6 eV, and some metals' were off by as large a share or more. A small shift whose initial- and final-state parts nearly cancel can be off by a larger one. A member with unlike atoms of an element gives the sort that its note names. Unless the quantity names an element, that atom can be of another element from one member to the next, as the one that binds comes first. Outside metals each face has its own zero, its vacuum level, so a change of binding energy between faces includes that of their potentials, and spectra wouldn't show it as it stands. Members can differ in their site and coverage, and their own records have the known errors."], "members": [{"member": "SiH2Cl2", "note": "2p3/2 of Si in SiH2, bonded to 2 H, and to 2 O of the surface; counted from free SiH2Cl2's Si bonded to 2 H and 2 Cl; its sort is unchecked against measurements", "r²SCAN": -2.51, "HSE06": -2.47, "PBEsol": -2.54}, {"member": "SiHCl3", "note": "2p3/2 of Si in Cl2HSi, bonded to H and 2 Cl, and to 2 O of the surface; counted from free SiHCl3's Si bonded to H and 3 Cl; its sort is unchecked against measurements", "r²SCAN": -2.49, "HSE06": -2.44, "PBEsol": -2.53}], "agreement": {"margin": 0.1, "all methods": {"on_each_member's_sign": {"agree": 2, "disagree": 0}, "on_each_pair's_order": {"agree": 0, "disagree": 0, "too_close_to_tell": 1}}, "HSE06 against r²SCAN": {"on_each_member's_sign": {"agree": 2, "disagree": 0}, "on_each_pair's_order": {"agree": 0, "disagree": 0, "too_close_to_tell": 1}, "mean_difference": 0.045, "mean_absolute_difference_as_percent_of_the_mean_size": 1.8, "mean_absolute_difference_in_changes_between_members_as_percent_of_their_mean_size": null}, "PBEsol against r²SCAN": {"on_each_member's_sign": {"agree": 2, "disagree": 0}, "on_each_pair's_order": {"agree": 0, "disagree": 0, "too_close_to_tell": 1}, "mean_difference": -0.035, "mean_absolute_difference_as_percent_of_the_mean_size": 1.4, "mean_absolute_difference_in_changes_between_members_as_percent_of_their_mean_size": null}}}, {"quantity": "Cl 2p3/2 binding energy from the clean face's vacuum level, in eV", "methods_and_checks": ["Plane-wave PAW DFT in VASP 6.6.1, as the difference of total energies with and without a core hole, corrected on a surface for the hole's periodic images. Each functional takes the same structure, which r²SCAN+rVV10 in our DFT code relaxed, mostly from a learned potential's proposal. Each element's binding energies are tied to one measured line, so the functionals' agreement on their size shows little, and it's their changes between members that test them. The runs have a frozen core, and on our test molecules r²SCAN's 2p shifts of Al, Si, P and S were on average 6 to 7% larger than all-electron PySCF's, by up to 0.6 eV, and some metals' were off by as large a share or more. A small shift whose initial- and final-state parts nearly cancel can be off by a larger one. A member with unlike atoms of an element gives the sort that its note names. Unless the quantity names an element, that atom can be of another element from one member to the next, as the one that binds comes first. Outside metals each face has its own zero, its vacuum level, so a change of binding energy between faces includes that of their potentials, and spectra wouldn't show it as it stands. Members can differ in their site and coverage, and their own records have the known errors."], "members": [{"member": "SiH2Cl2", "note": "2p3/2 of Cl, bonded to Zr of the surface; its sort is unchecked against measurements", "r²SCAN": 202.25, "HSE06": 202.24, "PBEsol": 202.35}, {"member": "SiHCl3", "note": "2p3/2 of Cl, bonded to Zr of the surface; its sort is unchecked against measurements", "r²SCAN": 203.09, "HSE06": 203.1, "PBEsol": 203.14}], "agreement": {"margin": 0.1, "all methods": {"on_each_member's_sign": {"agree": 2, "disagree": 0}, "on_each_pair's_order": {"agree": 1, "disagree": 0}}, "HSE06 against r²SCAN": {"on_each_member's_sign": {"agree": 2, "disagree": 0}, "on_each_pair's_order": {"agree": 1, "disagree": 0}, "mean_difference": 0.0, "mean_absolute_difference_as_percent_of_the_mean_size": 0.0, "mean_absolute_difference_in_changes_between_members_as_percent_of_their_mean_size": 2.4}, "PBEsol against r²SCAN": {"on_each_member's_sign": {"agree": 2, "disagree": 0}, "on_each_pair's_order": {"agree": 1, "disagree": 0}, "mean_difference": 0.075, "mean_absolute_difference_as_percent_of_the_mean_size": 0.0, "mean_absolute_difference_in_changes_between_members_as_percent_of_their_mean_size": 6.0}}}, {"quantity": "shift from the substrate's own line, of a surface atom that the species has changed, in eV", "methods_and_checks": ["Plane-wave PAW DFT in VASP 6.6.1, as the difference of total energies with and without a core hole, corrected on a surface for the hole's periodic images. Each functional takes the same structure, which r²SCAN+rVV10 in our DFT code relaxed, mostly from a learned potential's proposal. Each element's binding energies are tied to one measured line, so the functionals' agreement on their size shows little, and it's their changes between members that test them. The runs have a frozen core, and on our test molecules r²SCAN's 2p shifts of Al, Si, P and S were on average 6 to 7% larger than all-electron PySCF's, by up to 0.6 eV, and some metals' were off by as large a share or more. A small shift whose initial- and final-state parts nearly cancel can be off by a larger one. A member with unlike atoms of an element gives the sort that its note names. Unless the quantity names an element, that atom can be of another element from one member to the next, as the one that binds comes first. Outside metals each face has its own zero, its vacuum level, so a change of binding energy between faces includes that of their potentials, and spectra wouldn't show it as it stands. Members can differ in their site and coverage, and their own records have the known errors."], "members": [{"member": "SiH2Cl2", "note": "3d5/2 of surface Zr bonded to 6 O, and to Cl of the species; the mean of 1 at -0.21 and 1 at 0.19 in r²SCAN; its sort is unchecked against measurements", "r²SCAN": -0.01, "HSE06": -0.01, "PBEsol": -0.02}, {"member": "SiHCl3", "note": "3d5/2 of surface Zr bonded to 6 O, and to Cl of the species; its sort is unchecked against measurements", "r²SCAN": 0.16, "HSE06": 0.17, "PBEsol": 0.15}], "agreement": {"margin": 0.1, "all methods": {"on_each_member's_sign": {"agree": 1, "disagree": 0, "too_close_to_tell": 1}, "on_each_pair's_order": {"agree": 1, "disagree": 0}}, "HSE06 against r²SCAN": {"on_each_member's_sign": {"agree": 1, "disagree": 0, "too_close_to_tell": 1}, "on_each_pair's_order": {"agree": 1, "disagree": 0}, "mean_difference": 0.005, "mean_absolute_difference_as_percent_of_the_mean_size": null, "mean_absolute_difference_in_changes_between_members_as_percent_of_their_mean_size": 5.9}, "PBEsol against r²SCAN": {"on_each_member's_sign": {"agree": 1, "disagree": 0, "too_close_to_tell": 1}, "on_each_pair's_order": {"agree": 1, "disagree": 0}, "mean_difference": -0.01, "mean_absolute_difference_as_percent_of_the_mean_size": null, "mean_absolute_difference_in_changes_between_members_as_percent_of_their_mean_size": 0.0}}}]}